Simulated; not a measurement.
{"series": "the dangling bonds of one stack, in a stack of nitrided SiO₂ on 4H-SiC(11-20)", "what_changes": "its site", "about": "These values are gathered from the members' own records, and the series may have further members that aren't given here. A pair of members is compared in the methods that have both. The methods disagree on it if two put it in opposite orders, each by more than any stated margin, and it's otherwise too close to tell if one is within that margin. Signs are counted likewise. A percentage is null where the mean size is within the margin. Agreement between methods doesn't show that they're right.", "quantities": [{"quantity": "the level +1/0, in eV over the valence edge of 4H-SiC", "methods_and_checks": ["Plane-wave PAW DFT, with waves that fade out about a cutoff of 510 eV and end at 561, the one k-point (¼, ¼, ¼) and 0.01 eV of Gaussian smearing. The meta-GGA r²SCAN and the screened hybrid HSE06 each relaxed all the atoms, at a fixed lattice. Each cell is a periodic stack of 200 to 350 atoms or so, and a charge's images are corrected for in a model of layered dielectrics. Each charge has the lowest form that a search found near that site with the charge kept at the defect. Where a level lies outside the stack's gap, one of its charges is only metastable, and may lie several eV over a form that gives its carrier to the bands. A layer's band edges are calculated apart, in the same functional on a k-mesh, and lined up by the potential at its inner atoms. They are the bulk material's, and lack a thin layer's confinement, though a monolayer's are those of the lone sheet. A crystal's have r²SCAN's shift from spin–orbit coupling, which nothing else has, and a glass's lie in the tails of its bands. Against 10 measured levels of dangling bonds at Si and SiC under SiO₂, HSE06 was 0.58 eV off on average (28% of the gap). That failed our check, as it did no better between like cases than predicting no change. On Si its +1/0 levels were on average 0.31 eV too low (28%), and its 0/−1 levels 0.13 eV too high (12%). On SiC those of a C adatom over a second-layer C, which may not be the measured centre, were 2.01 eV too high (62%). On the hollow site, which was tried afterwards, its +1/0 level was 0.43 eV too low (13%), and its 0/−1 level 0.92 eV too high (28%). Against 46 measured levels of main-group defects in bulk crystals, placed in the middle of such stacks' channels, HSE06 gave a value for 43, and was 0.13 eV off on average (7% of the gap). That missed our marks, but beat predicting no change between like cases. Against 24 measured levels of transition metals placed likewise, HSE06 was 0.18 eV off on average (13% of the gap). That passed our check. Against 9 measured levels in insulators, which are less surely assigned, HSE06 gave a value for 7, and was 0.54 eV off on average (8% of the insulator's calculated gap), mostly too low. That missed our marks, but beat predicting no change between like cases. Against 36 measured valence offsets at insulators, HSE06 was 0.73 eV off on average (36% of their size), mostly too low. That missed our marks, but beat predicting no change between like cases. HSE06's isotropic hyperfine couplings were a median of 22% from 9 measured ones. That missed our marks, but beat predicting no change between like cases."], "members": [{"member": "a dangling bond on C, backed by three Si, 0.8 Å into the 4H-SiC from interface 1, 4H-SiC(11-20) under nitrided SiO₂ (at H161)", "HSE06": -0.4, "HISS": -0.36, "TASK": -0.56}, {"member": "a dangling bond on C, backed by three Si, 0.8 Å into the 4H-SiC from interface 2, 4H-SiC(11-20) under nitrided SiO₂ (at H163)", "HSE06": -0.36, "HISS": -0.31, "TASK": -0.53}, {"member": "a dangling bond on Si, backed by two C and one N, 0.7 Å into the 4H-SiC from interface 1, 4H-SiC(11-20) under nitrided SiO₂ (at H162)", "HSE06": 1.39, "HISS": 1.64, "TASK": 1.03, "r²SCAN": 0.91}, {"member": "a dangling bond on Si, backed by two C and one N, 0.7 Å into the 4H-SiC from interface 2, 4H-SiC(11-20) under nitrided SiO₂ (at H164)", "HSE06": 1.41, "HISS": 1.66, "TASK": 1.07, "r²SCAN": 0.93}], "agreement": {"margin": 0.05, "HISS against HSE06": {"on_each_member's_sign": {"agree": 4, "disagree": 0}, "on_each_pair's_order": {"agree": 4, "disagree": 0, "too_close_to_tell": 2}, "mean_difference": 0.148, "mean_absolute_difference_as_percent_of_the_mean_size": 16.6, "mean_absolute_difference_in_changes_between_members_as_percent_of_their_mean_size": 11.6}, "TASK against HSE06": {"on_each_member's_sign": {"agree": 4, "disagree": 0}, "on_each_pair's_order": {"agree": 4, "disagree": 0, "too_close_to_tell": 2}, "mean_difference": -0.257, "mean_absolute_difference_as_percent_of_the_mean_size": 28.9, "mean_absolute_difference_in_changes_between_members_as_percent_of_their_mean_size": 10.7}, "r²SCAN against HSE06": {"on_each_member's_sign": {"agree": 2, "disagree": 0}, "on_each_pair's_order": {"agree": 0, "disagree": 0, "too_close_to_tell": 1}, "mean_difference": -0.48, "mean_absolute_difference_as_percent_of_the_mean_size": 34.3, "mean_absolute_difference_in_changes_between_members_as_percent_of_their_mean_size": null}}}, {"quantity": "the level 0/−1, in eV over the valence edge of 4H-SiC", "methods_and_checks": ["Plane-wave PAW DFT, with waves that fade out about a cutoff of 510 eV and end at 561, the one k-point (¼, ¼, ¼) and 0.01 eV of Gaussian smearing. The meta-GGA r²SCAN and the screened hybrid HSE06 each relaxed all the atoms, at a fixed lattice. Each cell is a periodic stack of 200 to 350 atoms or so, and a charge's images are corrected for in a model of layered dielectrics. Each charge has the lowest form that a search found near that site with the charge kept at the defect. Where a level lies outside the stack's gap, one of its charges is only metastable, and may lie several eV over a form that gives its carrier to the bands. A layer's band edges are calculated apart, in the same functional on a k-mesh, and lined up by the potential at its inner atoms. They are the bulk material's, and lack a thin layer's confinement, though a monolayer's are those of the lone sheet. A crystal's have r²SCAN's shift from spin–orbit coupling, which nothing else has, and a glass's lie in the tails of its bands. Against 10 measured levels of dangling bonds at Si and SiC under SiO₂, HSE06 was 0.58 eV off on average (28% of the gap). That failed our check, as it did no better between like cases than predicting no change. On Si its +1/0 levels were on average 0.31 eV too low (28%), and its 0/−1 levels 0.13 eV too high (12%). On SiC those of a C adatom over a second-layer C, which may not be the measured centre, were 2.01 eV too high (62%). On the hollow site, which was tried afterwards, its +1/0 level was 0.43 eV too low (13%), and its 0/−1 level 0.92 eV too high (28%). Against 46 measured levels of main-group defects in bulk crystals, placed in the middle of such stacks' channels, HSE06 gave a value for 43, and was 0.13 eV off on average (7% of the gap). That missed our marks, but beat predicting no change between like cases. Against 24 measured levels of transition metals placed likewise, HSE06 was 0.18 eV off on average (13% of the gap). That passed our check. Against 9 measured levels in insulators, which are less surely assigned, HSE06 gave a value for 7, and was 0.54 eV off on average (8% of the insulator's calculated gap), mostly too low. That missed our marks, but beat predicting no change between like cases. Against 36 measured valence offsets at insulators, HSE06 was 0.73 eV off on average (36% of their size), mostly too low. That missed our marks, but beat predicting no change between like cases. HSE06's isotropic hyperfine couplings were a median of 22% from 9 measured ones. That missed our marks, but beat predicting no change between like cases."], "members": [{"member": "a dangling bond on C, backed by three Si, 0.8 Å into the 4H-SiC from interface 1, 4H-SiC(11-20) under nitrided SiO₂ (at H161)", "HSE06": 1.62, "HISS": 2.06, "TASK": 1.2, "r²SCAN": 1.22}, {"member": "a dangling bond on C, backed by three Si, 0.8 Å into the 4H-SiC from interface 2, 4H-SiC(11-20) under nitrided SiO₂ (at H163)", "HSE06": 1.73, "HISS": 2.18, "TASK": 1.31, "r²SCAN": 1.34}, {"member": "a dangling bond on Si, backed by two C and one N, 0.7 Å into the 4H-SiC from interface 1, 4H-SiC(11-20) under nitrided SiO₂ (at H162)", "HSE06": 2.76, "HISS": 3.22, "TASK": 2.59, "r²SCAN": 2.37}, {"member": "a dangling bond on Si, backed by two C and one N, 0.7 Å into the 4H-SiC from interface 2, 4H-SiC(11-20) under nitrided SiO₂ (at H164)", "HSE06": 2.77, "HISS": 3.23, "TASK": 2.63, "r²SCAN": 2.37}], "agreement": {"margin": 0.05, "HISS against HSE06": {"on_each_member's_sign": {"agree": 4, "disagree": 0}, "on_each_pair's_order": {"agree": 5, "disagree": 0, "too_close_to_tell": 1}, "mean_difference": 0.453, "mean_absolute_difference_as_percent_of_the_mean_size": 20.4, "mean_absolute_difference_in_changes_between_members_as_percent_of_their_mean_size": 1.6}, "TASK against HSE06": {"on_each_member's_sign": {"agree": 4, "disagree": 0}, "on_each_pair's_order": {"agree": 5, "disagree": 0, "too_close_to_tell": 1}, "mean_difference": -0.288, "mean_absolute_difference_as_percent_of_the_mean_size": 13.0, "mean_absolute_difference_in_changes_between_members_as_percent_of_their_mean_size": 24.3}, "r²SCAN against HSE06": {"on_each_member's_sign": {"agree": 4, "disagree": 0}, "on_each_pair's_order": {"agree": 5, "disagree": 0, "too_close_to_tell": 1}, "mean_difference": -0.395, "mean_absolute_difference_as_percent_of_the_mean_size": 17.8, "mean_absolute_difference_in_changes_between_members_as_percent_of_their_mean_size": 0.9}}}, {"quantity": "the formation energy of charge +1, in eV, from the site with its H, with atoms exchanged with their elements and the Fermi level at the valence edge of 4H-SiC", "methods_and_checks": ["Plane-wave PAW DFT, with waves that fade out about a cutoff of 510 eV and end at 561, the one k-point (¼, ¼, ¼) and 0.01 eV of Gaussian smearing. The meta-GGA r²SCAN and the screened hybrid HSE06 each relaxed all the atoms, at a fixed lattice. Each cell is a periodic stack of 200 to 350 atoms or so, and a charge's images are corrected for in a model of layered dielectrics. Each charge has the lowest form that a search found near that site with the charge kept at the defect. Where a level lies outside the stack's gap, one of its charges is only metastable, and may lie several eV over a form that gives its carrier to the bands. A layer's band edges are calculated apart, in the same functional on a k-mesh, and lined up by the potential at its inner atoms. They are the bulk material's, and lack a thin layer's confinement, though a monolayer's are those of the lone sheet. A crystal's have r²SCAN's shift from spin–orbit coupling, which nothing else has, and a glass's lie in the tails of its bands. Against 10 measured levels of dangling bonds at Si and SiC under SiO₂, HSE06 was 0.58 eV off on average (28% of the gap). That failed our check, as it did no better between like cases than predicting no change. On Si its +1/0 levels were on average 0.31 eV too low (28%), and its 0/−1 levels 0.13 eV too high (12%). On SiC those of a C adatom over a second-layer C, which may not be the measured centre, were 2.01 eV too high (62%). On the hollow site, which was tried afterwards, its +1/0 level was 0.43 eV too low (13%), and its 0/−1 level 0.92 eV too high (28%). Against 46 measured levels of main-group defects in bulk crystals, placed in the middle of such stacks' channels, HSE06 gave a value for 43, and was 0.13 eV off on average (7% of the gap). That missed our marks, but beat predicting no change between like cases. Against 24 measured levels of transition metals placed likewise, HSE06 was 0.18 eV off on average (13% of the gap). That passed our check. Against 9 measured levels in insulators, which are less surely assigned, HSE06 gave a value for 7, and was 0.54 eV off on average (8% of the insulator's calculated gap), mostly too low. That missed our marks, but beat predicting no change between like cases. Against 36 measured valence offsets at insulators, HSE06 was 0.73 eV off on average (36% of their size), mostly too low. That missed our marks, but beat predicting no change between like cases. HSE06's isotropic hyperfine couplings were a median of 22% from 9 measured ones. That missed our marks, but beat predicting no change between like cases."], "members": [{"member": "a dangling bond on C, backed by three Si, 0.8 Å into the 4H-SiC from interface 1, 4H-SiC(11-20) under nitrided SiO₂ (at H161)", "HSE06": 2.63, "HISS": 2.6}, {"member": "a dangling bond on C, backed by three Si, 0.8 Å into the 4H-SiC from interface 2, 4H-SiC(11-20) under nitrided SiO₂ (at H163)", "HSE06": 2.56, "HISS": 2.52}, {"member": "a dangling bond on Si, backed by two C and one N, 0.7 Å into the 4H-SiC from interface 1, 4H-SiC(11-20) under nitrided SiO₂ (at H162)", "HSE06": 0.29, "HISS": 0.11, "r²SCAN": 0.72}, {"member": "a dangling bond on Si, backed by two C and one N, 0.7 Å into the 4H-SiC from interface 2, 4H-SiC(11-20) under nitrided SiO₂ (at H164)", "HSE06": 0.24, "HISS": 0.06, "r²SCAN": 0.67}], "agreement": {"margin": 0.05, "all methods": {"on_each_member's_sign": {"agree": 4, "disagree": 0}, "on_each_pair's_order": {"agree": 5, "disagree": 0, "too_close_to_tell": 1}}, "HISS against HSE06": {"on_each_member's_sign": {"agree": 4, "disagree": 0}, "on_each_pair's_order": {"agree": 5, "disagree": 0, "too_close_to_tell": 1}, "mean_difference": -0.107, "mean_absolute_difference_as_percent_of_the_mean_size": 7.5, "mean_absolute_difference_in_changes_between_members_as_percent_of_their_mean_size": 6.3}, "r²SCAN against HSE06": {"on_each_member's_sign": {"agree": 2, "disagree": 0}, "on_each_pair's_order": {"agree": 0, "disagree": 0, "too_close_to_tell": 1}, "mean_difference": 0.43, "mean_absolute_difference_as_percent_of_the_mean_size": 162.3, "mean_absolute_difference_in_changes_between_members_as_percent_of_their_mean_size": null}}}, {"quantity": "the formation energy of charge 0, in eV, from the site with its H, with atoms exchanged with their elements", "methods_and_checks": ["Plane-wave PAW DFT, with waves that fade out about a cutoff of 510 eV and end at 561, the one k-point (¼, ¼, ¼) and 0.01 eV of Gaussian smearing. The meta-GGA r²SCAN and the screened hybrid HSE06 each relaxed all the atoms, at a fixed lattice. Each cell is a periodic stack of 200 to 350 atoms or so, and a charge's images are corrected for in a model of layered dielectrics. Each charge has the lowest form that a search found near that site with the charge kept at the defect. Where a level lies outside the stack's gap, one of its charges is only metastable, and may lie several eV over a form that gives its carrier to the bands. A layer's band edges are calculated apart, in the same functional on a k-mesh, and lined up by the potential at its inner atoms. They are the bulk material's, and lack a thin layer's confinement, though a monolayer's are those of the lone sheet. A crystal's have r²SCAN's shift from spin–orbit coupling, which nothing else has, and a glass's lie in the tails of its bands. Against 10 measured levels of dangling bonds at Si and SiC under SiO₂, HSE06 was 0.58 eV off on average (28% of the gap). That failed our check, as it did no better between like cases than predicting no change. On Si its +1/0 levels were on average 0.31 eV too low (28%), and its 0/−1 levels 0.13 eV too high (12%). On SiC those of a C adatom over a second-layer C, which may not be the measured centre, were 2.01 eV too high (62%). On the hollow site, which was tried afterwards, its +1/0 level was 0.43 eV too low (13%), and its 0/−1 level 0.92 eV too high (28%). Against 46 measured levels of main-group defects in bulk crystals, placed in the middle of such stacks' channels, HSE06 gave a value for 43, and was 0.13 eV off on average (7% of the gap). That missed our marks, but beat predicting no change between like cases. Against 24 measured levels of transition metals placed likewise, HSE06 was 0.18 eV off on average (13% of the gap). That passed our check. Against 9 measured levels in insulators, which are less surely assigned, HSE06 gave a value for 7, and was 0.54 eV off on average (8% of the insulator's calculated gap), mostly too low. That missed our marks, but beat predicting no change between like cases. Against 36 measured valence offsets at insulators, HSE06 was 0.73 eV off on average (36% of their size), mostly too low. That missed our marks, but beat predicting no change between like cases. HSE06's isotropic hyperfine couplings were a median of 22% from 9 measured ones. That missed our marks, but beat predicting no change between like cases."], "members": [{"member": "a dangling bond on C, backed by three Si, 0.8 Å into the 4H-SiC from interface 1, 4H-SiC(11-20) under nitrided SiO₂ (at H161)", "HSE06": 2.23, "HISS": 2.25, "r²SCAN": 2.12}, {"member": "a dangling bond on C, backed by three Si, 0.8 Å into the 4H-SiC from interface 2, 4H-SiC(11-20) under nitrided SiO₂ (at H163)", "HSE06": 2.2, "HISS": 2.21, "r²SCAN": 2.08}, {"member": "a dangling bond on Si, backed by two C and one N, 0.7 Å into the 4H-SiC from interface 1, 4H-SiC(11-20) under nitrided SiO₂ (at H162)", "HSE06": 1.68, "HISS": 1.75, "r²SCAN": 1.63}, {"member": "a dangling bond on Si, backed by two C and one N, 0.7 Å into the 4H-SiC from interface 2, 4H-SiC(11-20) under nitrided SiO₂ (at H164)", "HSE06": 1.64, "HISS": 1.72, "r²SCAN": 1.6}], "agreement": {"margin": 0.05, "all methods": {"on_each_member's_sign": {"agree": 4, "disagree": 0}, "on_each_pair's_order": {"agree": 4, "disagree": 0, "too_close_to_tell": 2}}, "HISS against HSE06": {"on_each_member's_sign": {"agree": 4, "disagree": 0}, "on_each_pair's_order": {"agree": 4, "disagree": 0, "too_close_to_tell": 2}, "mean_difference": 0.045, "mean_absolute_difference_as_percent_of_the_mean_size": 2.3, "mean_absolute_difference_in_changes_between_members_as_percent_of_their_mean_size": 11.4}, "r²SCAN against HSE06": {"on_each_member's_sign": {"agree": 4, "disagree": 0}, "on_each_pair's_order": {"agree": 4, "disagree": 0, "too_close_to_tell": 2}, "mean_difference": -0.08, "mean_absolute_difference_as_percent_of_the_mean_size": 4.1, "mean_absolute_difference_in_changes_between_members_as_percent_of_their_mean_size": 13.1}}}, {"quantity": "the formation energy of charge −1, in eV, from the site with its H, with atoms exchanged with their elements and the Fermi level at the valence edge of 4H-SiC", "methods_and_checks": ["Plane-wave PAW DFT, with waves that fade out about a cutoff of 510 eV and end at 561, the one k-point (¼, ¼, ¼) and 0.01 eV of Gaussian smearing. The meta-GGA r²SCAN and the screened hybrid HSE06 each relaxed all the atoms, at a fixed lattice. Each cell is a periodic stack of 200 to 350 atoms or so, and a charge's images are corrected for in a model of layered dielectrics. Each charge has the lowest form that a search found near that site with the charge kept at the defect. Where a level lies outside the stack's gap, one of its charges is only metastable, and may lie several eV over a form that gives its carrier to the bands. A layer's band edges are calculated apart, in the same functional on a k-mesh, and lined up by the potential at its inner atoms. They are the bulk material's, and lack a thin layer's confinement, though a monolayer's are those of the lone sheet. A crystal's have r²SCAN's shift from spin–orbit coupling, which nothing else has, and a glass's lie in the tails of its bands. Against 10 measured levels of dangling bonds at Si and SiC under SiO₂, HSE06 was 0.58 eV off on average (28% of the gap). That failed our check, as it did no better between like cases than predicting no change. On Si its +1/0 levels were on average 0.31 eV too low (28%), and its 0/−1 levels 0.13 eV too high (12%). On SiC those of a C adatom over a second-layer C, which may not be the measured centre, were 2.01 eV too high (62%). On the hollow site, which was tried afterwards, its +1/0 level was 0.43 eV too low (13%), and its 0/−1 level 0.92 eV too high (28%). Against 46 measured levels of main-group defects in bulk crystals, placed in the middle of such stacks' channels, HSE06 gave a value for 43, and was 0.13 eV off on average (7% of the gap). That missed our marks, but beat predicting no change between like cases. Against 24 measured levels of transition metals placed likewise, HSE06 was 0.18 eV off on average (13% of the gap). That passed our check. Against 9 measured levels in insulators, which are less surely assigned, HSE06 gave a value for 7, and was 0.54 eV off on average (8% of the insulator's calculated gap), mostly too low. That missed our marks, but beat predicting no change between like cases. Against 36 measured valence offsets at insulators, HSE06 was 0.73 eV off on average (36% of their size), mostly too low. That missed our marks, but beat predicting no change between like cases. HSE06's isotropic hyperfine couplings were a median of 22% from 9 measured ones. That missed our marks, but beat predicting no change between like cases."], "members": [{"member": "a dangling bond on C, backed by three Si, 0.8 Å into the 4H-SiC from interface 1, 4H-SiC(11-20) under nitrided SiO₂ (at H161)", "HSE06": 3.85, "HISS": 4.3, "r²SCAN": 3.34}, {"member": "a dangling bond on C, backed by three Si, 0.8 Å into the 4H-SiC from interface 2, 4H-SiC(11-20) under nitrided SiO₂ (at H163)", "HSE06": 3.93, "HISS": 4.4, "r²SCAN": 3.42}, {"member": "a dangling bond on Si, backed by two C and one N, 0.7 Å into the 4H-SiC from interface 1, 4H-SiC(11-20) under nitrided SiO₂ (at H162)", "HSE06": 4.44, "HISS": 4.97, "r²SCAN": 4.0}, {"member": "a dangling bond on Si, backed by two C and one N, 0.7 Å into the 4H-SiC from interface 2, 4H-SiC(11-20) under nitrided SiO₂ (at H164)", "HSE06": 4.41, "HISS": 4.95, "r²SCAN": 3.98}], "agreement": {"margin": 0.05, "all methods": {"on_each_member's_sign": {"agree": 4, "disagree": 0}, "on_each_pair's_order": {"agree": 5, "disagree": 0, "too_close_to_tell": 1}}, "HISS against HSE06": {"on_each_member's_sign": {"agree": 4, "disagree": 0}, "on_each_pair's_order": {"agree": 5, "disagree": 0, "too_close_to_tell": 1}, "mean_difference": 0.497, "mean_absolute_difference_as_percent_of_the_mean_size": 12.0, "mean_absolute_difference_in_changes_between_members_as_percent_of_their_mean_size": 14.7}, "r²SCAN against HSE06": {"on_each_member's_sign": {"agree": 4, "disagree": 0}, "on_each_pair's_order": {"agree": 5, "disagree": 0, "too_close_to_tell": 1}, "mean_difference": -0.473, "mean_absolute_difference_as_percent_of_the_mean_size": 11.4, "mean_absolute_difference_in_changes_between_members_as_percent_of_their_mean_size": 13.8}}}]}